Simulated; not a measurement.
{"formula": "SmCo2Si2", "space_group": "I4/mmm", "property": "optical response and colour of a metal", "method": {"name": "r²SCAN", "program": "our DFT code", "known_error": "In our tests on 21 metals, its reflectance near 633 nm missed the measured one by 4 percentage points in the median, but by 19 to 28 in copper, TiN and AuAl₂, and in an earlier test by 38 in VN."}, "notes": ["The spectrum is that of independent particles, without local fields or spin–orbit coupling. The free electrons' damping isn't calculated, but taken as 0.1 eV. The transitions between bands are smeared by 0.1 eV, and their lifetimes, which would smooth peaks and dips, are left out.", "A reflectance is a flat surface's at normal incidence, and the colour is that of its mirror reflection in daylight. They and ε are means over polarisations. The film is free-standing and has that mean ε, and the sunlight is AM1.5G. The sphere is far smaller than the wavelength, and a value for a range is a mean over photon energy. The dip is the lowest clear local minimum from 390 to 750 nm, and its place is only rough.", "The 4f electrons of Sm are held in the core, so every transition from or to them is missing.", "The lowest plasmon is taken as the first energy at which ε₁ rises through zero with an ε₂ under 2, or under 5 if that zero is sharp. The strongest peak of energy loss can lie far higher. Over 8 eV ε₁ often grazes zero, so the plasmon can be many eV wide, and another zero could have counted. Its energy hasn't been tested against measurement.", "The remaining notes are on the crystal's structure and ground state.", "Sm is calculated as trivalent, with its 4f electrons held in the core, so their moment and levels are left out. Its PAW file is pslibrary's, regenerated with an added f projector that was set by agreement with VASP."], "values": {"unscreened_plasma_energy_of_free_electrons_eV": 4.07, "least_unscreened_plasma_energy_over_polarisations_eV": 3.4, "polarisation_of_plasmon_and_onset": "along c", "lowest_plasmon_eV": 16.88, "interband_onset_eV": null, "reflectance_percent": {"450 nm": 39, "550 nm": 41, "633 nm": 45, "650 nm": 47}, "permittivity_at_633_nm": {"ε1": -1.3, "ε2": 13}, "dip_in_reflectance": {"wavelength_nm": 430, "reflectance_percent": 38}, "interband_ε2": {"0.5 eV": 49, "0.75 eV": 40, "1 eV": 26, "1.25 eV": 18, "1.5 eV": 16, "2 eV": 12, "3 eV": 11, "5 eV": 7.2}, "plasmonic_quality_−ε1/ε2_at_633_nm": 0.1, "colour_CIELAB": {"L*": 70, "a*": 2, "b*": 2, "C*": 3}, "sunlight_absorbed_by_an_opaque_piece_percent": 47, "daylight_through_a_10_nm_film_percent": 39, "width_of_hyperbolic_range_eV": 0.0, "absorption_of_a_small_sphere_in_water_um2_per_um3": {"400 to 700 nm": 17, "700 to 1350 nm": 7.8}, "mean_interband_ε2_from_800_to_2500_nm": 29}, "structure": {"cell": {"a": 3.886, "c": 9.865}, "sites": [["Sm", "2a", 0, 0, 0], ["Co", "4d", 0, 0.5, 0.25], ["Si", "4e", 0, 0, 0.3677]], "relaxed_in": "r²SCAN", "starting_structure": "a calculated one from the Materials Project"}, "ground_state": {"method": "r²SCAN", "program": "our DFT code", "energy_above_hull_meV_per_atom": 0, "magnetic_order_without_4f_moments": "none"}, "notes_on_the_results": {"notes": ["The free electrons' plasma energy is 4.07 eV (3.4 across c and 5.2 along c). The plasmon is given for light polarised along c, where the crystal conducts best. That polarisation's ε₁ first rises through zero at 1.90 eV, but with an ε₂ of 5.5 that is too damped to count as a plasmon. The lowest zero that is sharp, or has little loss, is the plasmon at 16.88 eV.", "Up to 8 eV, the mean ε₂ of the transitions between bands has local peaks of 50 at 0.6 eV, 13 at 3.2 eV and 10 at 6.3 eV. For light polarised along c, the ε₂ of the transitions between bands is already over 1 at 0.3 eV, the lowest energy that is looked at, so no onset is given. A clear window, in which it stays under 1 just above the plasmon, is looked for only where the plasmon lies under 5 eV.", "At 633 nm, by axis, ε is −2.4 + 17i across c and 0.91 + 4.9i along c. Depending on the polarisation, it reflects 54% across c and 27% along c, a contrast of 27 points.", "The absorption of a small sphere of it in water has no strong, clear peak between 0.5 and 5 eV, but rises to 42 μm² per μm³ by 5 eV. The sphere's plasmon needs ε₁ near −3.5 and a small ε₂.", "From 0.50 eV to 1.11 eV, ε₁ is negative for one polarisation and positive for another, and that is the widest of several such stretches. But to count as hyperbolic it has to be larger in size than ε₂ in both, and no such range is 0.05 eV wide. Within that stretch it comes nearest at 0.63 eV, where ε is 7.0 + 44i across c and −73 + 76i along c."]}, "run_times": {"this_property": ["Our DFT code, r²SCAN single point with independent-particle optics (5 atoms, 864 k-points, 39 empty bands): 3.0 min on 4 vCPUs (AMD EPYC)."]}}